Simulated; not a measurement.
{"formula": "Ag7Zr6F31", "space_group": "R-3", "property": "phonon spectrum", "method": {"name": "harmonic phonons by finite displacements in r²SCAN", "program": "Our DFT code for the forces and phonopy 4.13 for the interpolation, with our own scripts for the force constants and sums", "known_error": "In our tests of r²SCAN, 11 of 136 crystals with a measured structure had an imaginary mode, and in 7 crystals whose lowest mode was at 20i to 73i cm⁻¹, VASP's lay within 9 cm⁻¹ of it."}, "notes": ["The force constants are from frozen waves at 4 distinct wavevectors, on a superlattice that is at least 17 Å across.", "The LO–TO splitting is from Born charges and ε∞ found by perturbation theory in our DFT code with r²SCAN.", "The optical frequencies at Γ are without the shift of the longitudinal modes.", "The zone's boundary is listed only where a wave doubles the cell.", "The dispersion's lines are in the reciprocal axes of the conventional cell, and run from Γ up to the wave that doubles the primitive cell. A point with * is interpolated, which is least sure for the lowest branches, and can make a real mode imaginary. At ζ = 0 the longitudinal modes have their shift for that direction. Only the lowest and the highest modes are listed, and … stands for the rest.", "A negative frequency is an imaginary one.", "Wavevectors q are in the reciprocal axes of the conventional cell. After ≡ comes the shortest equivalent one.", "The remaining notes are on the crystal's structure and ground state.", "r²SCAN puts Cu's and Ag's filled d levels too high, so such a compound's gap is typically 1 to 2 eV too narrow, and can close."], "caution": "Some of these results are doubtful; see the notes after them.", "values": {"has_imaginary_modes": true, "most_imaginary_frequency_cm-1": -114, "most_imaginary_at": "Γ", "highest_frequency_cm-1": 597, "optical_frequencies_at_gamma_cm-1": [-114, -114, -112, 60, 61, 61, 64, 65, 66, 66, 74, 77, 77, 79, 79, 84, 84, 86, 86, 88, 88, 104, 104, 111, 111, 117, 128, 128, 131, 141, 147, 147, 148, 153, 153, 157, 157, 161, 167, 167, 171, 176, 176, 181, 184, 190, 190, 202, 202, 203, 212, 212, 214, 214, 223, 223, 235, 235, 236, 237, 237, 248, 253, 253, 256, 256, 258, 266, 266, 266, 266, 274, 282, 282, 299, 299, 301, 302, 305, 305, 307, 317, 324, 324, 333, 333, 333, 333, 335, 336, 355, 358, 358, 363, 370, 370, 370, 370, 370, 373, 373, 378, 380, 387, 387, 394, 394, 400, 407, 408, 408, 415, 421, 421, 433, 433, 436, 436, 448, 448, 451, 451, 451, 512, 559, 572, 572, 577, 577], "highest_longitudinal_frequency_at_gamma_cm-1": 597, "frequencies_at_zone_boundary_cm-1": {"q = (1/2, 0, 1/2)": [-113, -111, -85, 42, 47, 48, 52, 58, 62, 64, 66, 66, 68, 69, 71, 75, 75, 78, 83, 85, 87, 89, 92, 98, 100, 103, 105, 112, 122, 124, 125, 130, 133, 135, 137, 146, 148, 152, 155, 161, 167, 168, 170, 175, 178, 181, 184, 184, 187, 190, 196, 198, 206, 211, 213, 216, 223, 225, 229, 232, 232, 237, 238, 242, 242, 248, 253, 254, 258, 261, 262, 263, 271, 275, 280, 280, 286, 291, 295, 305, 307, 308, 315, 317, 323, 325, 328, 331, 332, 338, 338, 343, 345, 347, 353, 354, 359, 360, 367, 369, 373, 374, 375, 377, 378, 385, 387, 392, 395, 398, 398, 401, 404, 406, 415, 422, 431, 436, 442, 443, 444, 448, 450, 457, 460, 497, 519, 562, 572, 577, 578, 591], "q = (0, 1/2, 1) ≡ (1/2, 1/2, 0)": [-113, -94, -86, 38, 41, 47, 55, 60, 62, 63, 64, 64, 69, 70, 75, 76, 76, 79, 80, 81, 84, 87, 96, 100, 102, 106, 109, 120, 120, 123, 127, 129, 130, 132, 139, 148, 152, 153, 155, 161, 164, 165, 172, 174, 176, 177, 183, 188, 188, 193, 196, 204, 205, 209, 210, 215, 218, 225, 226, 230, 233, 236, 238, 240, 244, 246, 251, 251, 259, 260, 262, 271, 277, 278, 285, 285, 293, 295, 296, 298, 305, 309, 314, 314, 317, 324, 325, 326, 332, 333, 339, 348, 348, 352, 354, 357, 360, 361, 362, 366, 366, 368, 373, 376, 380, 385, 387, 392, 393, 396, 404, 405, 409, 410, 412, 424, 426, 436, 441, 442, 448, 451, 453, 454, 474, 477, 525, 551, 574, 575, 577, 594], "q = (0, 0, 3/2) ≡ (0, 1, 1/2)": [-92, -92, -89, 46, 47, 47, 59, 59, 60, 61, 62, 62, 67, 73, 73, 76, 76, 80, 84, 84, 88, 88, 89, 89, 106, 106, 107, 107, 117, 118, 121, 121, 131, 140, 140, 157, 157, 157, 162, 162, 164, 164, 165, 167, 180, 180, 181, 184, 192, 192, 205, 205, 208, 212, 212, 214, 214, 214, 220, 223, 223, 230, 236, 243, 243, 249, 249, 250, 271, 271, 275, 275, 276, 285, 285, 288, 288, 290, 291, 306, 306, 308, 309, 309, 317, 318, 318, 318, 335, 335, 335, 347, 347, 350, 355, 360, 361, 361, 364, 364, 370, 375, 376, 376, 377, 383, 383, 387, 389, 393, 393, 398, 398, 420, 420, 421, 428, 441, 441, 444, 451, 452, 454, 454, 482, 482, 527, 550, 575, 575, 581, 581]}, "dispersion_cm-1": {"(ζ, 0, 0)": {"ζ = 0": [-114, -112, -92, 0, 0, 0, 60, 61, 61, 64, 65, 66, 66, 74, 77, 77, 79, 79, 84, "…", 512, 559, 572, 577, 577, 597], "ζ = 3/4*": [-104, -101, -89, 37, 42, 51, 53, 58, 60, 61, 65, 67, 68, 70, 70, "…", 552, 572, 575, 581, 591], "ζ = 3/2": [-113, -94, -86, 38, 41, 47, 55, 60, 62, 63, 64, 64, 69, 70, 75, "…", 551, 574, 575, 577, 594]}, "(ζ, ζ, 0)": {"ζ = 0": [-114, -112, -92, 0, 0, 0, 60, 61, 61, 64, 65, 66, 66, 74, 77, 77, 79, 79, 84, "…", 512, 559, 572, 577, 577, 597], "ζ = 1/3*": [-113, -100, -87, 30, 35, 52, 58, 59, 61, 63, 64, 67, 69, 73, 73, "…", 553, 572, 576, 577, 595], "ζ = 1/2": [-113, -94, -86, 38, 41, 47, 55, 60, 62, 63, 64, 64, 69, 70, 75, "…", 551, 574, 575, 577, 594]}, "(0, 0, ζ)": {"ζ = 0": [-114, -114, -96, 0, 0, 0, 61, 61, 61, 64, 65, 66, 66, 74, 77, 77, 79, 79, 84, 85, 86, 86, 88, 88, "…", 512, 521, 572, 572, 577, 577, 581], "ζ = 3/4*": [-102, -102, -98, 44, 46, 46, 52, 52, 61, 63, 65, 65, 66, 66, 69, 72, 78, 78, 83, 85, 85, 91, "…", 484, 524, 558, 573, 573, 585, 585], "ζ = 3/2": [-92, -92, -89, 46, 47, 47, 59, 59, 60, 61, 62, 62, 67, 73, 73, 76, 76, 80, 84, 84, 88, 88, "…", 482, 482, 527, 550, 575, 575, 581, 581]}}, "density_of_states": {"bin_width_cm-1": 40, "percent_of_modes": [1, 11, 8, 8, 9, 9, 8, 8, 9, 10, 6, 5, 1, 1, 3], "percent_imaginary": 2.3}, "mean_frequency_cm-1": null, "zero_point_energy_meV_per_atom": null, "vibrational_entropy_J_per_K_mol_atoms": null, "isochoric_heat_capacity_J_per_K_mol_atoms": null}, "structure": {"cell": {"a": 13.959, "c": 9.751}, "sites": [["Ag", "3a", 0, 0, 0], ["Ag", "18f", 0.0287, 0.4453, 0.6568], ["Zr", "18f", 0.0541, 0.8661, 0.3292], ["F", "3b", 0, 0, 0.5], ["F", "18f", 0.0229, 0.4475, 0.9261], ["F", "18f", 0.0363, 0.9108, 0.7174], ["F", "18f", 0.0413, 0.429, 0.4032], ["F", "18f", 0.048, 0.2104, 0.4976], ["F", "18f", 0.0547, 0.8752, 0.1175]], "relaxed_in": "r²SCAN", "starting_structure": "a measured one from the Crystallography Open Database"}, "ground_state": {"method": "r²SCAN", "program": "our DFT code", "energy_above_hull_meV_per_atom": 0, "magnetic_order": "none"}, "notes_on_the_results": {"notes": ["There are imaginary modes at 4 of the 4 wavevectors that were calculated. The lowest calculated mode is 114i cm⁻¹ at Γ. It has 73% of its kinetic energy on F and 25% on Zr, and moves the atoms mostly perpendicular to c. F moves furthest. So the crystal would distort at 0 K, unless zero-point motion prevents it. Heat can make such a structure stable, which harmonic phonons can't show.", "The sums over the modes don't count as values, since they need every mode to be real. With every imaginary mode, which is 2.3% of all, taken as a real one of the same size, the sums over the zone give a mean frequency of 258 cm⁻¹, a zero-point energy of 47.9 meV per atom, and at 298 K an entropy of 26.1 and a heat capacity of 21.4 J/(K·mol of atoms). The lowest gap in the spectrum runs from 527 to 549 cm⁻¹."]}, "run_times": {"this_property": ["Our DFT code, r²SCAN single point, 205 runs: from 14 s (44 atoms, 32 k-points) to 2.1 min (88 atoms, 16 k-points) on 16 vCPUs, summing to 3.8 h.", "Our DFT code, r²SCAN DFPT permittivity and Born charges with their ground state (44 atoms, 3×3×3 k-mesh, further k-points of its own for the field's response): 82 s on 16 vCPUs (Intel Xeon).", "phonopy, phonon spectrum and thermal properties from given force constants (44 atoms): 9 s on 4 vCPUs (AMD EPYC).", "phonopy, phonon density of states from given force constants (44 atoms): 4 s on 4 vCPUs (AMD EPYC).", "phonopy, phonon dispersion from given force constants (44 atoms): 2 s on 4 vCPUs (AMD EPYC).", "Together these used 62 vCPU-hours."]}}